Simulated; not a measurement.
{"molecule": "CH2FO", "what": "The cross section and rate for the ionisation of fluoromethoxy radical by electrons, with its polarisability, in the gas", "formula": "CH2FO", "smiles": "FC[O]", "about": "Each species is calculated as one molecule in vacuum, in its lowest form found. Molecules are chosen to fill series, and some have never been made.", "series": ["The ions of fluoromethoxy radicals, in the gas"], "method": {"structure": "The lowest form found of the neutral, a doublet, from starts that the learned potential OrbMol-v2 proposed. It was relaxed in ωB97X-D3(BJ), in PySCF.", "cross_section": "The binary-encounter-Bethe (BEB) model of Kim and Rudd (Phys. Rev. A 50, 3954), a formula with no fitted constant, on the binding and kinetic energies of Hartree–Fock orbitals from PySCF 2.15.1. Those are in def2-TZVP. The level with the largest share (98%) of the orbital that ωB97X-D3(BJ)'s ion lacks is moved to ωB97M-V's vertical ionisation energy, as is any that lies above that, and the others keep Hartree–Fock's energies, which are often too deep. The rates depend strongly on those levels, so they're rougher than the peak. It's the total over all the ions that a collision gives, but leaves out excitation followed by autoionisation. Orbitals of like energies are listed together.", "on_G₀W₀'s_levels": "The same sum, on ωB97X-D3(BJ)'s orbitals in that basis, with their binding energies from PySCF's G₀W₀ (density-fitted, by analytic continuation), and with no level moved. Each estimates a band of the photoelectron spectrum, without spin–orbit coupling, though beyond about 20 eV a real band often breaks up into satellites. Levels that DFT puts deeper than 40 eV only keep DFT's energies, and are marked so. A level's make-up is Löwdin's, in the free atoms' orbitals. Each spin has levels of its own, which only roughly stand for the ion's multiplets.", "dipole_and_polarisability": "ωB97M-V without its VV10 term, in PySCF, with all electrons in x2c-TZVPPall and diffuse functions. The polarisability is the electronic part alone, from the dipole in small static fields."}, "checks_against_measurements": ["On 13 measured peak cross sections of main-group molecules (etchants, CO2 and halides of Si, Ga, Ge and Sn), BEB on Hartree–Fock's levels is off by a mean of 1.54 Å² (20.6%), and it misses the limits that were set beforehand (20% in values, 50% in their differences, and 85% of those with the right sign). Its mean signed error is -9.8%, and its largest is 3.71 Å². Its differences between related molecules are 38% off, and 10 of the 11 that are clearly not zero have the right sign. On those 13, BEB on G₀W₀'s levels is off by 22.7%, and misses the limits too. On 7 more (alcohols, oxides of nitrogen and C2H2), which are too few to judge, the two are off by 12.5% and 20.6%, or 16.1% and 19.5% with a rough value for SiMe4.", "The rates, and the cross sections away from the peak, aren't checked.", "On 240 measured photoelectron bands up to 20 eV, of 50 small closed-shell molecules with no metal (matched in order), G₀W₀ is off by a mean of 0.24 eV (1.6%) and at most 1.0 eV, which passes the limit of 3% that was set beforehand. On 58 measured first bands of closed shells, many with heavy atoms, G₀W₀ is off by a mean of 0.15 eV (1.3%) and at most 0.5 eV, which passes the limit of 3% that was set beforehand. Radicals' aren't checked.", "On 16 measured polarisabilities (of hydrides, halides, three metallocenes and OsO4), ωB97M-V is off by a mean of 0.31 Å³ (3.6%), which passes the limit of 6% that was set beforehand, as do its trends. It had no case like this one, so this counts as unchecked."], "vertical_ionisation_energy_eV": {"ωB97M-V": 12.24, "PBE0-D3(BJ)": 12.15, "r²SCAN-D4": 12.0, "B2GP-PLYP-D3(BJ)": 12.35, "CCSD(T)": 12.39}, "Hartree–Fock_orbitals_[binding_eV,kinetic_eV,electrons]": [[14.1, 66.0, 1, "moved to the ionisation energy"], [14.2, 54.2, 1], [15.2, 67.8, 1], [15.3, 58.6, 1], [16.1, 73.7, 1], [16.5, 78.4, 1], [18.0, 80.0, 1], [19.0, 72.1, 1], [19.6, 70.5, 1], [19.9, 59.2, 2], [20.2, 60.3, 1], [21.3, 50.4, 1], [24.7, 59.0, 1], [25.5, 56.9, 1], [36.3, 72.2, 1], [39.7, 80.4, 1], [43.8, 98.2, 2], [309.7, 436.1, 2], [561.6, 794.5, 2], [715.4, 1013.4, 2]], "BEB_cross_section_Å²": {"15 eV": 0.0877, "20 eV": 0.587, "30 eV": 1.97, "50 eV": 3.54, "70 eV": 4.18, "100 eV": 4.44, "200 eV": 3.99, "500 eV": 2.58, "1000 eV": 1.63}, "its_peak": {"eV": 106, "Å²": 4.45}, "BEB_rate_coefficient_for_Maxwellian_electrons_m³_per_s": {"kT = 2 eV": {"value": 1.6e-17, "with_the_methods'_highest_and_lowest_ionisation_energies": [1.6e-17, 1.8e-17]}, "kT = 3 eV": {"value": 2.3e-16, "with_the_methods'_highest_and_lowest_ionisation_energies": [2.2e-16, 2.4e-16]}, "kT = 5 eV": {"value": 2.4e-15, "with_the_methods'_highest_and_lowest_ionisation_energies": [2.4e-15, 2.5e-15]}, "kT = 10 eV": {"value": 1.9e-14, "with_the_methods'_highest_and_lowest_ionisation_energies": [1.9e-14, 1.9e-14]}}, "on_G₀W₀'s_levels": {"G₀W₀_levels_[binding_eV,kinetic_eV,electrons,make-up]": [[12.5, 68.3, 1, "82% O 2p"], [13.0, 61.7, 1, "35% O 2p, 26% H 1s"], [13.3, 70.4, 1, "81% O 2p"], [14.2, 74.5, 1, "70% F 2p"], [14.7, 80.5, 2, "71% F 2p"], [15.4, 80.7, 1, "61% F 2p, 39% O 2p"], [17.2, 69.8, 1, "46% O 2p, 29% F 2p"], [17.7, 69.1, 1, "50% O 2p, 25% F 2p"], [18.2, 42.9, 1, "46% C 2p, 27% F 2p"], [18.5, 62.8, 2, "50% F 2p, 24% C 2p"], [19.1, 42.3, 1, "43% C 2p, 23% O 2p"], [22.4, 58.7, 1, "24% C 2s"], [23.0, 57.3, 1, "26% C 2s, 21% H 1s"], [32.1, 75.1, 1, "58% O 2s"], [33.6, 79.7, 1, "62% O 2s"], [38.2, 96.8, 2, "74% F 2s"], [283.5, 435.6, 2, "99% C 1s", "DFT's"], [524.8, 793.9, 2, "100% O 1s", "DFT's"], [673.7, 1012.8, 2, "100% F 1s", "DFT's"]], "BEB_cross_section_Å²": {"15 eV": 0.163, "20 eV": 0.908, "30 eV": 2.52, "50 eV": 4.24, "70 eV": 4.9, "100 eV": 5.14, "200 eV": 4.54, "500 eV": 2.9, "1000 eV": 1.82}, "its_peak": {"eV": 102, "Å²": 5.14}, "BEB_rate_coefficient_for_Maxwellian_electrons_m³_per_s": {"kT = 2 eV": 2.5e-17, "kT = 3 eV": 3.4e-16, "kT = 5 eV": 3.3e-15, "kT = 10 eV": 2.4e-14}, "agreement": "Its first level, at 12.55 eV, is 2% above ωB97M-V's vertical ionisation energy. Its peak is 15% above that on Hartree–Fock's levels, and its rate at kT = 3 eV is 49% above theirs."}, "in_ωB97M-V": {"dipole_moment_D": 2.16, "mean_polarisability_Å³": 3.13}, "atoms_in_ωB97X-D3(BJ)_Å": "F 0.000 0.000 0.000; C -1.257 -0.580 -0.012; O -2.255 0.267 -0.131; H -1.371 -1.146 0.933; H -1.285 -1.297 -0.854", "run_times": ["ωB97X-D3(BJ) relaxations of a neutral species, with its vibrations, and its single points in four functionals and with spin–orbit coupling, and its ions at that structure, its Hartree–Fock orbitals and its dipole in small fields, in PySCF (5 atoms): 176 s on 4 vCPUs (AMD EPYC).", "ωB97X-D3(BJ) single points of a neutral and its cation, with the neutral's Hartree–Fock orbitals and G0W0 levels, in PySCF (5 atoms): 16 s on 4 vCPUs (AMD EPYC)."]}